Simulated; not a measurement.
{"material": "Al0.67Sc0.33N with Ga on 8.33% of the cation sites, as a (0001) film at +2% biaxial strain", "series": ["Al0.67Sc0.33N with 4 X on cation sites, in a cell of 48 formula units, as a film at +2% strain: the element X changes", "Al0.67Sc0.33N with 4 Ga on cation sites, in a cell of 48 formula units, as a film: the strain changes", "Al0.67Sc0.33N with n Ga on cation sites, in a cell of 48 formula units, as a film at +2% strain: the number n changes"], "method": "Plane-wave PAW DFT in our DFT code, with static nuclei, in a neutral periodic cell of 48 formula units, Al28Sc16Ga4N48. Structures were searched with the learned potential PET-MAD, which also proposed the steps, and relaxed on r²SCAN+rVV10's forces at the k-point (¼, ¼, ¼). Values in r²SCAN, PBEsol and LDA are each relaxed again in that functional, on its own lattice, and HSE06's are single points on the r²SCAN+rVV10 structures. Energies, gaps and charges are taken on four k-points that include Γ, after a search for lower electronic states, which also tries spin in the main method, and in the others if the gap is narrow. A gap is between the last filled and the first empty level there, a defect's included. The smooth cutoff is centred at 570 eV, or 510 eV in HSE06. The film is a bulk cell with no surfaces, whose plane is held at this strain from the same composition's stress-free wurtzite phase (positive is tensile). Its height is free. The cations are in one fixed quasi-random arrangement. Coordinations are Hoppe's effective ones, with their weighted bond lengths. The dopants' and vacancies' sites aren't searched again in the reversed state, so it can differ in energy. Uniform reversal is a climbing elastic band on which the columns of atoms along c are held in step. The atoms are otherwise free. A barrier is its top over the starting state. That top wasn't tested for a second unstable direction, so a lower way may lie beside it. The polarisation is half the charge that a reversal moves along c, by Berry phases. Those phases, and the images' and the reversed state's energies, are at (¼, ¼, ¼). The steepest slope is the field along c at which the band's own path would run downhill throughout. Nothing is relaxed in a field, so it only estimates the intrinsic coercive field. Real films switch by nuclei and moving walls, at lower fields. The free path holds no atoms, and its barrier depends on the cell's size. It was searched with PET-MAD, on which its way between the saddles rests. The other methods have only the saddle that is highest in the main one.", "known_errors": ["The checks against measurements give mean differences, for r²SCAN+rVV10 unless another method is named. Our marks were set beforehand. A value's is in brackets, and changes between compositions or stresses have to be within 50% of their size, with 80% going the right way.", "The polarisation, against the remanent one of AlScN, AlBN, AlYN, AlGdN, GaScN and ZnMgO films: 7% off on 15 values (mark 10%); the changes are 37% off; 6 of 6 go the right way. This met our marks.", "The steepest slope of a uniform reversal's energy against its polarisation, in stress-free cells, against alloy films' coercive fields: 4.0 times as large on 9 values (mark 50%). This missed our marks. In clamped AlScN it's 6 times. Films switch by nuclei and moving walls.", "That slope's relative changes, against those of coercive fields: the changes are 39% off; 12 of 14 go the right way. This met our marks.", "Barriers have no measured values. Other dopants weren't checked, nor the effects of vacancies.", "VASP's r²SCAN+rVV10 differs by 1% on 6 barriers (of 228 meV per formula unit on average).", "In undoped crystals, on 24 barriers (of 409 meV per formula unit on average), the differences from the RPA are 3% for r²SCAN+rVV10, 4% for r²SCAN, 8% for PBEsol, 4% for LDA and 2% for HSE06.", "The free path is searched twice, the second time harder, and the lower sound one is kept. ", "Our DFT code warns that the Berry phases' mesh is coarse, but 2×2×4 k-points changed 7 polarisations by 0.2% at most.", "Another quasi-random arrangement of the dopants changed 12 uniform barriers by 4% on average, and 19 meV per formula unit at most."], "starting_state": {"r²SCAN+rVV10": {"a_A": 3.331, "c_A": 4.884, "c_over_a": 1.466, "mean_u": 0.4068, "least_and_most_buckling_of_a_column_A": [0.25, 0.56], "volume_per_cation_site_A3": 23.47, "by_element": {"Al": {"coordination": 4.0, "bond_A": 1.92, "bader_charge_e": 2.49}, "Sc": {"coordination": 4.1, "bond_A": 2.096, "bader_charge_e": 1.89}, "Ga": {"coordination": 4.0, "bond_A": 1.972, "bader_charge_e": 1.63}, "N": {"coordination": 3.8, "bond_A": 1.966, "bader_charge_e": -2.22}}, "mean_stress_in_the_plane_GPa": 5.3}, "gap_eV": {"r²SCAN+rVV10": 3.19, "HSE06": 4.05}}, "uniform_reversal": {"by the layered hexagonal structure": {"motion": "Each buckled layer flattens, and buckles the other way.", "barrier_meV_per_formula_unit": {"r²SCAN+rVV10": 129.5, "r²SCAN": 141.0, "PBEsol": 96.3, "LDA": 87.7, "HSE06": 130.9}, "polarisation_uC_per_cm2": {"r²SCAN+rVV10": 96.7, "r²SCAN": 98.3, "PBEsol": 93.7, "LDA": 92.7}, "steepest_slope_as_a_field_there_and_back_MV_per_cm": {"r²SCAN+rVV10": [14.8, 14.8], "r²SCAN": [15.7, 15.7], "PBEsol": [11.6, 11.6], "LDA": [11.2, 11.0]}, "reversed_state's_energy_meV_per_formula_unit": {"r²SCAN+rVV10": 2.6, "r²SCAN": 2.6, "PBEsol": 2.8, "LDA": 3.0}, "r²SCAN+rVV10": {"anions'_mean_travel_against_the_cations_A": 0.913, "effective_charge_of_an_anion_over_that_travel_e": -3.1, "images": {"charge_switched_uC_per_cm2": [0.0, 7.5, 17.6, 30.6, 47.8, 70.3, 97.4, 124.3, 146.2, 163.1, 175.7, 185.4, 193.4], "energy_meV_per_formula_unit": [0.0, 6.5, 25.9, 53.9, 86.5, 116.2, 129.1, 116.4, 87.8, 56.1, 28.9, 10.1, 2.6], "largest_force_left_eV_per_A": 0.02}}, "top": {"r²SCAN+rVV10": {"a_A": 3.331, "c_A": 4.432, "c_over_a": 1.33, "mean_u": 0.5009, "least_and_most_buckling_of_a_column_A": [-0.01, 0.0], "volume_per_cation_site_A3": 21.3, "by_element": {"Al": {"coordination": 4.0, "bond_A": 1.912, "bader_charge_e": 2.51}, "Sc": {"coordination": 4.6, "bond_A": 2.076, "bader_charge_e": 1.87}, "Ga": {"coordination": 3.7, "bond_A": 1.935, "bader_charge_e": 1.68}, "N": {"coordination": 4.0, "bond_A": 1.96, "bader_charge_e": -2.23}}, "mean_stress_in_the_plane_GPa": -13.5}, "gap_eV": {"r²SCAN+rVV10": 1.87, "HSE06": 2.67}}}}, "lowest_free_path_found": {"search": "PET-MAD relaxed 10 paths, towards 1 reversed state. The one that was kept, by its r²SCAN+rVV10 top, began as the route by the layered hexagonal structure, taken by single columns. It has 15 high summits in PET-MAD, of which r²SCAN+rVV10 refined 1.", "barrier_meV_per_formula_unit": {"r²SCAN+rVV10": 58.3, "r²SCAN": 57.7, "PBEsol": 53.5, "LDA": 53.0, "HSE06": 56.4}, "r²SCAN+rVV10": {"barrier_eV_per_cell": 2.8, "barrier_over_the_lowest_uniform_one": 0.45, "columns_at_the_top": {"under a fifth of the way": 8, "on their way": 2, "over four fifths of the way": 14}}, "top": {"r²SCAN+rVV10": {"a_A": 3.331, "c_A": 4.86, "c_over_a": 1.459, "mean_u": 0.5221, "least_and_most_buckling_of_a_column_A": [-0.55, 0.53], "volume_per_cation_site_A3": 23.36, "by_element": {"Al": {"coordination": 3.9, "bond_A": 1.91, "bader_charge_e": 2.5}, "Sc": {"coordination": 4.1, "bond_A": 2.096, "bader_charge_e": 1.89}, "Ga": {"coordination": 3.9, "bond_A": 1.96, "bader_charge_e": 1.64}, "N": {"coordination": 3.8, "bond_A": 1.957, "bader_charge_e": -2.22}}, "mean_stress_in_the_plane_GPa": 2.5}, "gap_eV": {"r²SCAN+rVV10": 2.81, "HSE06": 3.67}}}, "changes": {"from": "Al0.67Sc0.33N with Ga on 8.33% of the cation sites, as a (0001) film at 0% biaxial strain", "the barrier to uniform reversal by the layered hexagonal structure, in meV per formula unit": {"r²SCAN+rVV10": -115.3, "r²SCAN": -115.0, "PBEsol": -109.4, "LDA": -111.1, "HSE06": -114.3, "methods_agree_on_the_sign": "yes"}, "the barrier on the lowest free path found, in meV per formula unit": {"r²SCAN+rVV10": -9.3, "r²SCAN": -7.2, "PBEsol": -11.5, "LDA": -13.5, "HSE06": -7.5, "methods_agree_on_the_sign": "yes"}, "the polarisation that reverses by the layered hexagonal structure, in μC/cm²": {"r²SCAN+rVV10": -14.8, "r²SCAN": -13.9, "PBEsol": -16.3, "LDA": -17.7, "methods_agree_on_the_sign": "yes"}}, "r²SCAN+rVV10_structure_at_the_top_by_the_layered_hexagonal_structure": {"cell_A": [[9.994, 0.0, 0.0], [0.0, 11.54, 0.0], [0.0, 0.0, 8.864]], "fractional_positions": {"Al": "0.9993 0.0131 0.9742; 0.1616 0.2479 0.9776; 0.9976 0.1622 0.2330; 0.9940 0.0063 0.4781; 0.1586 0.2475 0.4751; 0.9935 0.1684 0.7198; 0.1605 0.9261 0.2293; 0.9911 0.4992 0.4776; 0.9937 0.6695 0.7205; 0.1594 0.9227 0.7226; 0.3315 0.1658 0.2293; 0.5012 0.4088 0.2346; 0.5056 0.2460 0.4762; 0.3350 0.4965 0.9772; 0.5034 0.7436 0.9712; 0.5049 0.9186 0.2310; 0.5092 0.7510 0.4817; 0.5075 0.9142 0.7223; 0.8348 0.2462 0.9775; 0.6687 0.1613 0.2350; 0.6717 0.9985 0.4777; 0.8314 0.2467 0.4759; 0.6723 0.1621 0.7205; 0.8378 0.9241 0.2327; 0.6711 0.4994 0.4773; 0.8315 0.7547 0.4794; 0.6752 0.6700 0.7201; 0.8374 0.9215 0.7195", "Sc": "0.1637 0.4107 0.2276; 0.9982 0.4964 0.9685; 0.1639 0.7569 0.9749; 0.1572 0.7542 0.4758; 0.3340 0.9963 0.9778; 0.5037 0.2499 0.9833; 0.3373 0.9993 0.4756; 0.3291 0.1687 0.7253; 0.5102 0.4156 0.7257; 0.3379 0.6677 0.2267; 0.3330 0.4926 0.4787; 0.3356 0.6704 0.7260; 0.6703 0.9988 0.9761; 0.8284 0.4100 0.2296; 0.8324 0.7576 0.9724; 0.6692 0.6669 0.2315", "Ga": "0.1589 0.4143 0.7222; 0.9975 0.6743 0.2258; 0.8335 0.4125 0.7218; 0.6656 0.4996 0.9785", "N": "0.9981 0.0037 0.2305; 0.1629 0.2335 0.2311; 0.9951 0.1674 0.4780; 0.1486 0.4101 0.4726; 0.9982 0.0066 0.7226; 0.1498 0.2512 0.7229; 0.9983 0.1732 0.9757; 0.1770 0.4091 0.9792; 0.9954 0.5120 0.2282; 0.1603 0.7627 0.2267; 0.9838 0.6609 0.4875; 0.1530 0.9289 0.4755; 0.9966 0.5031 0.7196; 0.1539 0.7597 0.7242; 0.9980 0.6666 0.9608; 0.1522 0.9301 0.9773; 0.3365 0.9996 0.2289; 0.5016 0.2435 0.2345; 0.3322 0.1794 0.4751; 0.5140 0.4075 0.4784; 0.3350 0.9871 0.7249; 0.5137 0.2404 0.7252; 0.3222 0.1713 0.9798; 0.4992 0.4238 0.9815; 0.3432 0.4902 0.2297; 0.5036 0.7618 0.2305; 0.3434 0.6726 0.4783; 0.5159 0.9118 0.4798; 0.3257 0.4932 0.7270; 0.5164 0.7531 0.7233; 0.3423 0.6599 0.9760; 0.5031 0.9008 0.9745; 0.6686 0.9987 0.2339; 0.8333 0.2341 0.2332; 0.6680 0.1622 0.4754; 0.8323 0.4112 0.4758; 0.6708 0.9996 0.7208; 0.8310 0.2457 0.7209; 0.6788 0.1694 0.9807; 0.8224 0.4061 0.9770; 0.6544 0.4929 0.2410; 0.8405 0.7643 0.2328; 0.6710 0.6669 0.4797; 0.8357 0.9197 0.4791; 0.6808 0.5100 0.7153; 0.8331 0.7579 0.7199; 0.6612 0.6619 0.9726; 0.8485 0.9288 0.9745"}}, "run_times": ["one route's r²SCAN+rVV10 relaxations and elastic bands in our DFT code, with starts and steps from PET-MAD (96 atoms): 444 s on 8 vCPUs (AMD EPYC).", "a search for paths with PET-MAD, and its r²SCAN+rVV10 saddles in our DFT code, 2 runs (96 atoms): 3,087 to 5,203 s each on 16 vCPUs (AMD EPYC).", "r²SCAN+rVV10 single points in our DFT code, with a search for lower electronic states and Bader charges (96 atoms): 433 s on 8 vCPUs (AMD EPYC).", "the phases, bands and saddle relaxed again in r²SCAN, in our DFT code, with steps from PET-MAD (96 atoms): 1,276 s on 8 vCPUs (Intel Xeon).", "r²SCAN single points in our DFT code, with a search for lower electronic states (96 atoms): 508 s on 8 vCPUs (Intel Xeon).", "the phases, bands and saddle relaxed again in PBEsol, in our DFT code, with steps from PET-MAD (96 atoms): 498 s on 8 vCPUs (AMD EPYC).", "PBEsol single points in our DFT code, with a search for lower electronic states (96 atoms): 162 s on 8 vCPUs (Intel Xeon).", "the phases, bands and saddle relaxed again in LDA, in our DFT code, with steps from PET-MAD (96 atoms): 436 s on 8 vCPUs (AMD EPYC).", "LDA single points in our DFT code, with a search for lower electronic states (96 atoms): 121 s on 8 vCPUs (Intel Xeon).", "HSE06 single points in our DFT code, with a search for lower electronic states (96 atoms): 650 s on 16 vCPUs (AMD EPYC).", "r²SCAN+rVV10 single points in our DFT code, with a search for lower electronic states and Berry phases (96 atoms): 368 s on 8 vCPUs (AMD EPYC).", "r²SCAN single points in our DFT code, with a search for lower electronic states and Berry phases (96 atoms): 613 s on 8 vCPUs (Intel Xeon).", "PBEsol single points in our DFT code, with a search for lower electronic states and Berry phases (96 atoms): 102 s on 8 vCPUs (AMD EPYC).", "LDA single points in our DFT code, with a search for lower electronic states and Berry phases (96 atoms): 106 s on 8 vCPUs (AMD EPYC)."]}